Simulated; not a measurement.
{"formula": "Sr2Mg4Au3Zn", "space_group": "P-4m2", "property": "Bader charges", "method": {"name": "r²SCAN, with Bader's analysis of the density", "program": "our DFT code", "known_error": "In our tests on over 100 crystals, our DFT code's and VASP's mean charges of an element differed by 0.01 e in the median, and by about 0.3 e at most, in perchlorates, where our DFT code's match a calculation with all the electrons."}, "notes": ["Sites are numbered by element in the order of the structure's list, and are given only where an element's atoms differ by 0.05 e or more.", "A Bader charge is not an oxidation state: in a salt it's usually smaller, and in an alloy it also counts how the atoms share the space.", "Our own script averages the atoms' charges, and gives any maximum of the density on a bond between two like atoms of a non-metal or metalloid to those atoms.", "Electrons between the atoms, as in an electride, count as an atom's unless the density has a maximum there.", "The values leave out spin–orbit coupling."], "structure": {"cell": {"a": 4.697, "c": 10.844}, "sites": [["Sr", "2g", 0, 0.5, 0.2623], ["Mg", "1a", 0, 0, 0], ["Mg", "1b", 0.5, 0.5, 0], ["Mg", "2g", 0, 0.5, 0.6206], ["Au", "1c", 0.5, 0.5, 0.5], ["Au", "2g", 0, 0.5, 0.8671], ["Zn", "1d", 0, 0, 0.5]], "relaxed_in": "r²SCAN", "starting_structure": "a calculated one from the Alexandria database"}, "values": {"mean_charges_e": {"Sr": 1.4, "Mg": 1.43, "Au": -2.43, "Zn": -1.22}, "charges_of_unlike_sites_e": {"Au1": -2.0, "Au2": -2.64}, "mean_basin_volumes_Å3": {"Sr": 21.1, "Mg": 8.0, "Au": 44.9, "Zn": 30.6}}, "ground_state": {"method": "r²SCAN", "program": "our DFT code", "energy_above_hull_meV_per_atom": 67, "magnetic_order": "none"}, "run_times": {"this_property": ["Our DFT code, r²SCAN single point with Bader charges (10 atoms, 384 k-points): 39 s on 4 vCPUs (AMD EPYC)."]}}